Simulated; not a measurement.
{"formula": "Sc3GaB4", "space_group": "Pmmm", "property": "optical response and colour of a metal", "method": {"name": "r²SCAN", "program": "dft", "known_error": "In our tests on 21 metals, its reflectance near 633 nm missed the measured one by 4 percentage points in the median, but by 19 to 28 in copper, TiN and AuAl₂, and in an earlier test by 38 in VN."}, "notes": ["The spectrum is that of independent particles, without local fields or spin–orbit coupling. The free electrons' damping isn't calculated, but taken as 0.1 eV. The transitions between bands are smeared by 0.1 eV, and their lifetimes, which would smooth peaks and dips, are left out.", "A reflectance is a flat surface's at normal incidence, and the colour is that of its mirror reflection in daylight. They and ε are means over polarisations. The film is free-standing and has that mean ε, and the sunlight is AM1.5G. The sphere is far smaller than the wavelength, and a value for a range is a mean over photon energy.", "The lowest plasmon is taken as the first energy at which ε₁ rises through zero with an ε₂ under 2, or under 5 if that zero is sharp. The strongest peak of energy loss can lie far higher. Over 8 eV ε₁ often grazes zero, so the plasmon can be many eV wide, and another zero could have counted. Its energy hasn't been tested against measurement."], "values": {"unscreened_plasma_energy_of_free_electrons_eV": 4.03, "least_unscreened_plasma_energy_over_polarisations_eV": 3.39, "polarisation_of_plasmon_and_onset": "along a", "lowest_plasmon_eV": 18.64, "interband_onset_eV": null, "reflectance_percent": {"450 nm": 40, "550 nm": 39, "633 nm": 39, "650 nm": 40}, "permittivity_at_633_nm": {"ε1": 3.7, "ε2": 11}, "interband_ε2": {"0.5 eV": 43, "0.75 eV": 25, "1 eV": 21, "1.25 eV": 20, "1.5 eV": 15, "2 eV": 11, "3 eV": 12, "5 eV": 9.5}, "colour_CIELAB": {"L*": 69, "a*": -1, "b*": -2, "C*": 2}, "sunlight_absorbed_by_an_opaque_piece_percent": 50, "daylight_through_a_10_nm_film_percent": 36, "width_of_hyperbolic_range_eV": 0.0, "absorption_of_a_small_sphere_in_water_um2_per_um3": {"400 to 700 nm": 15, "700 to 1350 nm": 8.9}, "mean_interband_ε2_from_800_to_2500_nm": 23}, "structure": {"cell": {"a": 3.15, "b": 3.565, "c": 8.58}, "sites": [["Sc", "1a", 0, 0, 0], ["Sc", "2s", 0.5, 0, 0.3122], ["Ga", "1g", 0, 0.5, 0.5], ["B", "2r", 0, 0.5, 0.2042], ["B", "2t", 0.5, 0.5, 0.1066]], "relaxed_in": "r²SCAN", "starting_structure": "a calculated one from the Open Quantum Materials Database"}, "ground_state": {"method": "r²SCAN", "program": "dft", "energy_above_hull_meV_per_atom": 65, "magnetic_order": "none"}, "notes_on_the_results": {"notes": ["The free electrons' plasma energy is 4.03 eV (4.9 along a, 3.4 along b and 3.6 along c). The plasmon is given for light polarised along a, where the crystal conducts best. That polarisation's ε₁ first rises through zero at 1.58 eV, but with an ε₂ of 7.1 that is too damped to count as a plasmon. The lowest zero that is sharp, or has little loss, is the plasmon at 18.64 eV.", "Up to 8 eV, the mean ε₂ of the transitions between bands has a local peak of 14 at 3.8 eV. For light polarised along a, the ε₂ of the transitions between bands is already over 1 at 0.3 eV, the lowest energy that is looked at, so no onset is given. A clear window, in which it stays under 1 just above the plasmon, is looked for only where the plasmon lies under 5 eV.", "At 633 nm, by axis, ε is 6.5 + 10i along a, 4.1 + 8.5i along b and 0.65 + 15i along c. Depending on the polarisation, it reflects 36% along a, 34% along b and 48% along c, a contrast of 15 points by the unrounded values.", "The absorption of a small sphere of it in water has no strong, clear peak between 0.5 and 5 eV, but rises to 52 μm² per μm³ by 5 eV. The sphere's plasmon needs ε₁ near −3.5 and a small ε₂.", "From 5.29 eV to 6.59 eV, ε₁ is negative for one polarisation and positive for another, and that is the widest of several such stretches. But to count as hyperbolic it has to be larger in size than ε₂ in both, and no such range is 0.05 eV wide. Within that stretch it comes nearest at 5.96 eV, where ε is 0.76 + 6.2i along a, −0.63 + 7.6i along b and −2.3 + 6.2i along c."]}, "run_times": {"this_property": ["r²SCAN single point with independent-particle optics (8 atoms, 616 k-points, 308-point k-mesh for the optics, 77 bands, k·p interpolation between the k-points): 59 s on 4 vCPUs (Intel Xeon)."]}}